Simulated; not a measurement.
{"formula": "AlN", "space_group": "F-43m", "property": "the electronic and static permittivities, Born charges and optical vibrations at Γ", "method": {"name": "the dielectric response, starting from the crystal as relaxed in BLYP", "program": "our DFT code", "run_in": "BLYP", "as_run": ["Our DFT code calculated the response to a field and the vibrations at Γ by perturbation theory in BLYP, for the relaxed crystal."], "by_quantity": ["birefringence: BLYP, of the electrons alone, at long wavelengths; in size", "refractive index: BLYP, of the electrons alone, at long wavelengths"], "in_general": "Perturbation theory gives the electronic permittivity and, except in most magnets, the Born charges. Where it can't take the ground state's functional, another stands in. Harmonic vibrations give the ions' part. Against measurements, r²SCAN's electronic permittivity was typically 5% off (HSE06's 2%), at worst 31% high or 66% low, and the top frequency 3%. Across 120 crystals, r²SCAN's static permittivity was typically 4% off below 20, and 21% above. Our DFT code gives the electrons' response and force constants. A repeat uses VASP. Our own scripts take slopes where runs give only forces or Berry phases, impose symmetry and sum rules, find the modes, and apply Gonze and Lee's formulas."}, "notes": ["Our DFT code calculated the response to a field and the vibrations at Γ by perturbation theory in BLYP, for the relaxed crystal."], "values": {"electronic_permittivity": 4.44, "static_permittivity": 8.6, "refractive_index": 2.107, "birefringence": 0, "lowest_optical_vibration_at_Γ_in_cm⁻¹": 623, "highest_vibration_at_Γ_without_the_longitudinal_shift_in_cm⁻¹": 623, "highest_vibration_at_Γ_with_the_longitudinal_shift_in_cm⁻¹": 866}, "structure": {"cell": {"a": 4.425}, "sites": [["Al", "4a", 0, 0, 0], ["N", "4c", 0.25, 0.25, 0.25]], "relaxed_in": "BLYP", "starting_structure": "a calculated one from the Materials Cloud three-dimensional crystals database, as copied in the data set Massive Atomic Diversity"}, "notes_on_the_results": {"notes": ["Electronic permittivity ε∞, with the ions held: 4.44. Well below the gap and above the vibrations, the mean gives a refractive index of 2.107.", "Born charges in e, as means over directions: Al +2.55, N −2.55.", "Static permittivity, with the ions free and the cell held: 8.58. The ions' part comes from the vibration at 623 cm⁻¹, whose kinetic energy is 66% N and 34% Al.", "Optical vibrations at Γ, without the longitudinal shift, in cm⁻¹: 623* (×3). Those marked * are infrared-active. With the field that a long polar wave brings, the highest frequency in any direction is 866 cm⁻¹."]}, "run_times": {"this_calculation": ["Our DFT code, BLYP DFPT Γ-point phonons, permittivity and Born charges with their ground state (2 atoms, 432 k-points, 576-point k-mesh for the field's response in a reduced basis): 6 s on 4 vCPUs (Intel Xeon)."]}}